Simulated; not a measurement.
{"formula": "YAl3N4", "space_group": "Cm", "property": "a dopant's or impurity's charge states, levels and formation energy", "of": {"defect": "P on Y's site"}, "series": ["Guests on Y's site in YAl3N4 (Cm)", "P on Y's site in different crystals"], "results": {"r²SCAN": {"method": {"name": "r²SCAN supercell at one k-point, searched from several starting structures in PBEsol, corrected for its size, and set against HSE06's band edges, with the energies of the states that are stable or nearly so from a larger supercell of 144 atoms", "program": "VASP 6.6.1 for the supercells and the alignment of the band edges, and our DFT code for the host's permittivities, gap in HSE06 and competing phases, with our own scripts for the search, the relaxations and the size correction", "known_error": "As it's run here, against 16 measured levels of s and p elements on a site (12 in Si or Ge), this method was 0.09 eV off on average, or 7% of the gap (34% at worst), where guessing mid-gap is 31% off. That passed our mark. It gave no value for 2 more. The tests of the method as it's run here weren't blind: the calculation, and our rules for which values count, were refined after results on those cases had been seen, though nothing was fitted to them. Formation energies were checked only for 8 interstitial 3d metals in Si, and were 0.43 eV (16%) from measured ones on average, and mostly too low.", "formation_energies": "They are VASP's, all raised by 0.01 eV, which is our DFT code's difference from it on single points at a charge of +2, each with its own elements. That is because VASP's PAW files here are lighter."}, "values": {"host_band_gap_in_HSE06_eV": 3.71, "stable_charges": [2, 0], "further_charges_may_be_stable": true, "transition_levels": [{"charges": "+2/0", "above_valence_band_eV": 3.5, "below_conduction_band_eV": 0.21}], "formation_energy_with_fermi_level_at_valence_band_top_eV": {"+2": -3.58, "0": 3.43}, "formation_energy_with_fermi_level_in_mid_gap_eV": 0.13, "growth_for_these_energies": {"chemical_potentials_from_elements_at_0_K_eV": {"P": 0.0, "Y": 0.0}}}, "bader_charges": {"method": "Bader's partition of r²SCAN's density in our DFT code, on VASP's structures and spins, in units of e. They are usually much smaller than formal charges.", "by_the_cell's_charge": {"+2": {"atom_that_it_replaces": 1.93, "nearest_neighbours": [{"element": "N", "count": 4, "mean_charge": -2.3, "in_the_perfect_crystal": -2.27}]}, "0": {"guest": 1.95, "atom_that_it_replaces": 1.93, "nearest_neighbours": [{"element": "N", "count": 3, "mean_charge": -2.26, "in_the_perfect_crystal": -2.24}]}}}, "second_code": {"method": "Our DFT code repeated the stable states in r²SCAN as single points on VASP's structures and spins, with its own PAW files and its own energies of the elements. It then searched each for a lower electronic state, with the spin free and the atoms held. The structures, the band edges, any change in a larger supercell and any hydrogen-like estimate are taken from the first calculation, so those aren't checked.", "levels_above_valence_band": {"(+2/0)": {"VASP_eV": 3.5, "dft_eV": 3.53, "difference_as_percent_of_the_gap": 0.6}}, "formation_energy_from_the_elements_in_mid_gap": {"VASP_eV": 0.12, "dft_eV": 0.13, "difference_as_percent": 4.9}, "search_by_charge": {"+2": "It found no state more than 0.05 eV lower.", "0": "It found no state more than 0.05 eV lower."}}}, "HSE06": {"method": {"name": "HSE06 supercell at one k-point, with the atoms relaxed from where r²SCAN left them after a search in PBEsol, and corrected for its size, with r²SCAN's changes of energy in a larger supercell of 144 atoms", "program": "Our DFT code, after the semilocal runs in VASP 6.6.1, with our own scripts for the search, the relaxations and the size correction", "known_error": "As it's run here, against 18 measured levels of s and p elements on a site (13 in Si or Ge), this method was 0.08 eV off on average, or 9% of the gap (36% at worst), and mostly too high, where guessing mid-gap is 32% off. That passed our mark. The tests of the method as it's run here weren't blind: the calculation, and our rules for which values count, were refined after results on those cases had been seen, though nothing was fitted to them."}, "values": {"host_band_gap_eV": 3.73, "stable_charges": [2, 0], "further_charges_may_be_stable": true, "transition_levels": [{"charges": "+2/0", "above_valence_band_eV": 3.51, "below_conduction_band_eV": 0.22}]}}, "DD-RSH-CAM": {"method": {"name": "DD-RSH-CAM supercell at one k-point, with the atoms relaxed from where r²SCAN left them after a search in PBEsol, and corrected for its size, with r²SCAN's changes of energy in a larger supercell of 144 atoms", "program": "Our DFT code, after the semilocal runs in VASP 6.6.1, with our own scripts for the search, the relaxations and the size correction", "known_error": "As it's run here, against 16 measured levels of s and p elements on a site (13 in Si or Ge), this method was 0.10 eV off on average, or 10% of the gap (42% at worst), and mostly too high, where guessing mid-gap is 31% off. That passed our mark. It gave no value for 2 more. The tests of the method as it's run here weren't blind: the calculation, and our rules for which values count, were refined after results on those cases had been seen, though nothing was fitted to them."}, "values": {"host_band_gap_eV": 4.26, "stable_charges": [2, 0], "further_charges_may_be_stable": true, "transition_levels": [{"charges": "+2/0", "above_valence_band_eV": 4.02, "below_conduction_band_eV": 0.24}]}}}, "formation_energy_from_the_elements_in_mid_gap": {"about": "The guest comes from its element at 0 K, and any atom that it replaces returns to its own, so no compound limits their chemical potentials. The Fermi level is in the middle of HSE06's gap, and each method has its own lowest charge there. The elements have r²SCAN's structures and magnetic orders in each method, but for weak moments and moves worth under 0.05 eV, and any change that r²SCAN found in a larger supercell is added in each. Unless it's noted otherwise, the r²SCAN and rev-vdW-DF2 values are VASP's, shifted by our DFT code's difference from it on single points in r²SCAN. The HSE06 value comes from the same code and supercells as its levels, with no dispersion forces. The rev-vdW-DF2 value comes from single points in VASP on r²SCAN's structures and spins, at each charge within 0.5 eV of the lowest in r²SCAN. HSE06's and rev-vdW-DF2's formation energies haven't been checked against measurements. HSE06's value rests on elemental Y, and a hybrid is poorly suited to a metal with partly filled d bands.", "r²SCAN": {"program": "VASP, shifted towards our DFT code", "charge": 2, "energy_eV": 0.13}, "HSE06": {"program": "our DFT code", "charge": 2, "energy_eV": 0.1, "by_charge_with_fermi_level_at_valence_band_top_eV": {"+2": -3.63, "0": 3.39}}, "rev-vdW-DF2": {"program": "VASP, shifted towards our DFT code", "charge": 2, "energy_eV": 0.27}, "agreement": {"on_the_sign": "too near zero to tell", "spread_eV": 0.17, "spread_as_percent_of_the_mean_size": 102}}, "explaining_quantities": {"about": "These are for the first supercell, and the charges that came out stable, except those whose energy is only an estimate. Each functional relaxes from the last one's structure, and stops once it's predicted to gain under 8 meV more (16 in r²SCAN, after its first step), so distances may be a few hundredths of an Å off its own minimum, or still the last one's. One k-point can split bonds that should be equal, by as much as 6% for a soft centre in a narrow gap, and so a splitting of that size doesn't show a real distortion. A guest's move off its site may be false too. Orbitals are Kohn–Sham ones at the supercell's one k-point, which misses the band edges, and count from that functional's own valence-band top with no correction for the cell's charge, so they aren't transition levels. The nearest atoms needn't all be bonded.", "host_band_edges_on_r²SCAN's_structure_with_the_mean_potentials_aligned": {"r²SCAN": {"valence_band_top_eV": 0.0, "conduction_band_bottom_eV": 2.99}, "HSE06": {"valence_band_top_eV": -0.67, "conduction_band_bottom_eV": 3.04}}, "host_static_permittivity_in_r²SCAN_principal_values": [9.7, 9.8, 11.6], "r²SCAN": {"moments_and_shares": "within VASP's atomic spheres", "nearest_atoms_of_the_replaced_atom_Å": {"N": [2.13, 2.13, 2.2, 2.21]}, "by_charge": {"+2": {"nearest_atoms_Å": {"N": [1.66, 1.66, 1.72, 1.73]}, "guest_off_its_site_Å": 0.04, "largest_move_of_a_host_atom_Å": 0.52, "the_cell's_moment_μB": 0, "highest_filled_orbital": {"eV": -0.1, "percent_on_the_guest": 0}, "lowest_empty_orbital": {"eV": 3.71, "percent_on_the_guest": 1}}, "0": {"nearest_atoms_Å": {"N": [1.67, 1.67, 1.78], "Al": [2.41]}, "guest_off_its_site_Å": 1.02, "largest_move_of_a_host_atom_Å": 0.38, "the_cell's_moment_μB": 0, "highest_filled_orbital": {"eV": 1.25, "percent_on_the_guest": 33}, "lowest_empty_orbital": {"eV": 3.79, "percent_on_the_guest": 1}}}}, "HSE06": {"moments_and_shares": "Hirshfeld's and Voronoi's, in our DFT code", "nearest_atoms_of_the_replaced_atom_Å": {"N": [2.12, 2.12, 2.19, 2.21]}, "by_charge": {"+2": {"nearest_atoms_Å": {"N": [1.66, 1.66, 1.72, 1.72]}, "guest_off_its_site_Å": 0.04, "largest_move_of_a_host_atom_Å": 0.51, "the_cell's_moment_μB": 0, "highest_filled_orbital": {"eV": -0.08, "percent_on_the_guest": 0}, "lowest_empty_orbital": {"eV": 4.5, "percent_on_the_guest": 1}}, "0": {"nearest_atoms_Å": {"N": [1.67, 1.67, 1.77], "Al": [2.42]}, "guest_off_its_site_Å": 1.02, "largest_move_of_a_host_atom_Å": 0.38, "the_cell's_moment_μB": 0, "highest_filled_orbital": {"eV": 1.52, "percent_on_the_guest": 34}, "lowest_empty_orbital": {"eV": 4.58, "percent_on_the_guest": 1}}}}, "DD-RSH-CAM": {"moments_and_shares": "Hirshfeld's and Voronoi's, in our DFT code", "nearest_atoms_of_the_replaced_atom_Å": {"N": [2.12, 2.12, 2.19, 2.21]}, "by_charge": {"+2": {"nearest_atoms_Å": {"N": [1.65, 1.65, 1.71, 1.72]}, "guest_off_its_site_Å": 0.04, "largest_move_of_a_host_atom_Å": 0.52, "the_cell's_moment_μB": 0, "highest_filled_orbital": {"eV": -0.08, "percent_on_the_guest": 0}, "lowest_empty_orbital": {"eV": 5.12, "percent_on_the_guest": 1}}, "0": {"nearest_atoms_Å": {"N": [1.67, 1.67, 1.77], "Al": [2.42]}, "guest_off_its_site_Å": 1.02, "largest_move_of_a_host_atom_Å": 0.39, "the_cell's_moment_μB": 0, "highest_filled_orbital": {"eV": 1.69, "percent_on_the_guest": 34}, "lowest_empty_orbital": {"eV": 5.19, "percent_on_the_guest": 1}}}}}, "structure": {"host": {"relaxed_in": "r²SCAN", "relaxed_by": "our DFT code", "cell": {"a": 11.845, "b": 3.271, "c": 5.736, "beta": 118.34}, "sites": [["Y", "2a", 0, 0, 0], ["Al", "2a", 0.2359, 0, 0.8852], ["Al", "2a", 0.4979, 0, 0.4855], ["Al", "2a", 0.7508, 0, 0.414], ["N", "2a", 0.053, 0, 0.6809], ["N", "2a", 0.3036, 0, 0.2896], ["N", "2a", 0.5731, 0, 0.2669], ["N", "2a", 0.7878, 0, 0.784]], "starting_structure": "an ordered model of a disordered alloy, made by putting other elements into a structure from the Materials Project or the Crystallography Open Database and relaxing it with the learned potential PET-OMat"}, "defect_in_r²SCAN": {"supercell_vectors_Å": [[0.0, -9.812, 0.0], [9.133, 0.0, 5.029], [-8.634, -4.906, 5.067]], "the_16_nearest_atoms_from_the_guest_by_charge_Å": {"+2": [["N", 0.15, 1.28, 1.04], ["N", 0.14, -1.29, 1.04], ["N", 1.23, -0.01, -1.21], ["N", -1.5, -0.01, -0.86], ["Al", -1.33, -1.57, 2.37], ["Al", -1.33, 1.56, 2.37], ["Al", 3.13, -0.01, -0.46], ["Al", -1.21, 0.0, -2.95], ["Al", 1.91, 1.56, 2.02], ["Al", 1.91, -1.57, 2.02], ["Y", 0.05, 3.22, -0.01], ["Y", 0.05, -3.23, -0.01], ["Al", -2.72, 1.68, -0.5], ["Al", -2.72, -1.69, -0.5], ["N", 2.94, 0.0, 1.51], ["Al", 1.34, 1.68, -2.55]], "0": [["N", 0.86, 1.35, 0.49], ["N", 0.86, -1.35, 0.49], ["N", -0.89, 0.0, -1.54], ["Al", -0.69, 1.53, 1.73], ["Al", -0.69, -1.54, 1.73], ["Al", -2.06, -1.67, -1.19], ["Al", -2.06, 1.67, -1.19], ["N", -0.51, 0.0, 2.86], ["N", -2.45, -1.66, 0.79], ["N", -2.45, 1.67, 0.79], ["N", 2.15, 0.0, -2.28], ["Al", 2.6, 1.54, 1.33], ["Al", 2.6, -1.55, 1.33], ["Y", 0.77, -3.16, -0.72], ["Y", 0.78, 3.16, -0.72], ["Al", -0.44, 0.0, -3.57]]}}}, "notes": {"on all the methods": ["Charges from +2 to 0 were calculated, in a supercell of 72 atoms whose images lie 9.8 Å apart. There, at one mean-value k-point, away from Γ, VASP relaxed 36 defect structures with PBEsol, and then, with r²SCAN, the best at each charge that the defect held. A relaxation stops, often at its first step in the second functional, once it is predicted to gain under 4 meV more in the first or 8 meV in the second (16 after its first step), and that gain is counted. One that runs out of steps may have up to 50 meV left. The size correction (after Kumagai and Oba) uses a static permittivity of 9.7 to 11.6 by axis. Of the structures in PBEsol, 16 began from random distortions, at charges of +2 and 0. Where PBEsol left other forms near the best there, the lowest few were relaxed in r²SCAN too. Last, four in PBEsol began from the best structure of a nearby charge. That stage, with its finds carried to nearby charges, lowered the first supercell's own state by 0.07 eV at 0.", "No run was made at a negative charge, since the search stops where PBEsol shows no level of the defect's own for more electrons, so such a state isn't ruled out.", "Only the nearest neighbours are listed, so longer bonds may be left out.", "Every value leaves out spin–orbit coupling, which in r²SCAN hardly changes the host's gap.", "The host was relaxed with its symmetry kept. On a coarser k-mesh that both codes took, VASP's gap with the supercell's PAW files differs from our DFT code's in HSE06 by −0.021 eV (−0.6%), and in DD-RSH-CAM by −0.032 eV (−0.8%).", "DD-RSH-CAM's share of exact exchange comes from the electronic permittivity in r²SCAN, and wasn't made self-consistent. Fitted to the screening in the random-phase approximation on r²SCAN's bands, its inverse range is 1.39 Å⁻¹.", "The search can still miss a lower structure. In 91 settled defects of a random sample, twelve further random starting structures at each charge that they held lowered the least energy at some Fermi level by over 0.1 eV in 11, in r²SCAN's first supercell. The median of those falls was 0.4 eV (17% of the gap), and the largest 1.9 eV. Counting unstable charges too, 27 of 424 states fell by over 0.1 eV. This record's values include no such further random structures.", "At a charge of 0, the stage with random starts replaced the search's earlier state, for a gain of under 0.5 eV. That earlier state didn't go on to any larger supercell or hybrid, where it could be the lower. ", "To scale any error here, 0.1 eV is 2.7% of this crystal's gap in HSE06. The tests and other runs of ours that the methods' notes cite mostly used earlier builds of the programs."], "on r²SCAN": ["Aligned by the mean electrostatic potential, HSE06's valence-band top lies 0.67 eV below r²SCAN's, and its conduction-band bottom 0.05 eV above r²SCAN's, whose gap is 2.99 eV with the supercell's settings. Unless it is said below, a deep level stays put while those edges move, so its depth changes by that edge's shift.", "With r²SCAN, VASP also relaxed the states that are stable or nearly so in a larger supercell, of 144 atoms whose images lie 12.4 Å apart, and corrected them likewise. That changed their energies by −0.10 eV at +2, −0.15 eV at +1, +0.29 eV at +1 with the electron trapped and −0.17 eV at 0. In the larger cell the electron gains nothing by trapping itself. The results include those changes, while the structures are the first cell's. Any other charge takes the change of the nearest one that was repeated without a trapped carrier. Counting from the valence-band top, the first cell alone gave (+2/+1) at 3.39 eV; (+1/0) unsettled at 3.70 eV.", "The level (+2/0) takes more than one electron at once, but there the charge +1 lies 0.05 eV higher by a hydrogen-like estimate, so near that a negative U isn't shown.", "At a charge of +2, it has 4 N at 1.66 to 1.73 Å, where Y had 4 N at 2.12 to 2.21 Å. At a charge of 0, it has 3 N at 1.67 to 1.78 Å, where Y had 4 N at 2.12 to 2.21 Å (of which 1 N is now 3.13 Å away), and lies 1.0 Å off the site.", "HSE06 often makes so wide a gap too narrow, by a few tenths of an eV or, in the widest, by over 2 eV, so levels may lie further from one edge or both than is given, and one just inside the true gap may be missed. The edges' error also passes into the formation energies of charged states, and of those with a shallow or localised carrier.", "The formation energies count from the elements at 0 K, and not from a real growth, since a compound that limits that is held out so that predictions can be checked on it. So they don't tell how readily the defect forms, and may be below zero."], "on HSE06": ["Our DFT code then relaxed the perfect cell and four of the defect's structures in HSE06, on the same lattice. The perfect cell's atoms moved by up to 0.01 Å, which gained 0.02 eV, and the defect's structures were given the same moves beforehand. The valence-band top and the gap of 3.73 eV are HSE06's by our DFT code for the crystal's own cell, whose atoms were relaxed likewise, but on a k-mesh and with its symmetry kept. That widened the gap by 0.02 eV.", "At each structure's end our DFT code searched for a lower electronic state, with the net spin free. The atoms were held in that search, so it can miss a state that is lower only once they have moved. For the states that count it found none more than 0.03 eV lower.", "With r²SCAN, VASP also relaxed the states that are stable or nearly so in a larger supercell, of 144 atoms whose images lie 12.4 Å apart, and corrected them likewise. That changed their energies by −0.10 eV at +2, −0.15 eV at +1 and −0.17 eV at 0. In the larger cell the electron gains nothing by trapping itself. HSE06 wasn't run in that cell, and its energies at those charges are given the same changes. Any other charge takes the change of the nearest one that was repeated without a trapped carrier. Where its own electron is spread and not trapped, that state takes the change of the one without it.", "As the Fermi level rises through the gap, the defect's charge goes from +2 to 0. (+2/0) lies 3.51 eV above the valence-band top and 0.22 eV below the conduction-band bottom. It takes more than one electron at once, but there the charge +1 lies 0.06 eV higher, so near that a negative U isn't shown. No negative state was found to be stable in the gap.", "Counting from the valence-band top, the study from r²SCAN's energies, in HSE06's gap of 3.71 eV on r²SCAN's structure, has (+2/0) at 3.51 eV.", "At a charge of +2, it has 4 N at 1.66 to 1.72 Å, where Y had 4 N at 2.12 to 2.21 Å. At a charge of 0, it has 3 N at 1.67 to 1.77 Å, where Y had 4 N at 2.12 to 2.21 Å (of which 1 N is now 3.14 Å away), and lies 1.0 Å off the site.", "The defect's own relaxation in HSE06 gained 0.01 eV at +2, 0.01 eV at +1 and 0.01 eV at 0.", "The following capture's numbers are only for information, and aren't settled, since one of its two states isn't counted as stable. Of that relaxation, 0.17 eV is the correction for the cell's size, mostly for the ions' polarisation beyond it. The motion and its forces are only those within the cell. By the forces that set off that motion, the phonons' mean energy is 55 meV, and so the Huang–Rhys factor is 41. That makes the band 0.82 eV wide at half its height in the cold, and 0.93 eV at 300 K. The two states' parabolas cross 0.17 eV up, which is the classical barrier to capture without light. Any error in HSE06's gap passes into these energies. That isn't among the levels above, since the state at a charge of +1 misses being stable by 0.06 eV where it comes nearest. In that state, with one unpaired electron and 56% of the atoms' spin on two Y and one Al, it has 4 N at 1.65 to 1.72 Å, where Y had 4 N at 2.12 to 2.21 Å.", "HSE06 often makes so wide a gap too narrow, by a few tenths of an eV or, in the widest, by over 2 eV, so levels may lie further from one edge or both than is given, and one just inside the true gap may be missed."], "on DD-RSH-CAM": ["Our DFT code then relaxed the perfect cell and four of the defect's structures in DD-RSH-CAM, on the same lattice. The perfect cell's atoms moved by up to 0.01 Å, which gained 0.03 eV, and the defect's structures were given the same moves beforehand. The valence-band top and the gap of 4.26 eV are DD-RSH-CAM's by our DFT code for the crystal's own cell, whose atoms were relaxed likewise, but on a k-mesh and with its symmetry kept. That widened the gap by 0.04 eV. DD-RSH-CAM's share of exact exchange falls from 100% at short range to 20% at long range, which is the inverse of the crystal's electronic permittivity, and is half way between at 0.3 Å.", "At each structure's end our DFT code searched for a lower electronic state, with the net spin free. The atoms were held in that search, so it can miss a state that is lower only once they have moved. For the states that count it found none more than 0.03 eV lower.", "With r²SCAN, VASP also relaxed the states that are stable or nearly so in a larger supercell, of 144 atoms whose images lie 12.4 Å apart, and corrected them likewise. That changed their energies by −0.10 eV at +2, −0.15 eV at +1 and −0.17 eV at 0. In the larger cell the electron gains nothing by trapping itself. DD-RSH-CAM wasn't run in that cell, and its energies at those charges are given the same changes. Any other charge takes the change of the nearest one that was repeated without a trapped carrier. Where its own electron is spread and not trapped, that state takes the change of the one without it.", "As the Fermi level rises through the gap, the defect's charge goes from +2 to 0. (+2/0) lies 4.02 eV above the valence-band top and 0.24 eV below the conduction-band bottom. It takes more than one electron at once, but there the charge +1 lies 0.01 eV higher, so near that a negative U isn't shown. No negative state was found to be stable in the gap.", "Counting from the valence-band top, the study from r²SCAN's energies, in HSE06's gap of 3.7 eV, has (+2/0) at 3.51 eV. That puts (+2/0) 0.20 eV below HSE06's conduction-band bottom.", "At a charge of +2, it has 4 N at 1.65 to 1.72 Å, where Y had 4 N at 2.12 to 2.21 Å. At a charge of 0, it has 3 N at 1.67 to 1.77 Å, where Y had 4 N at 2.12 to 2.21 Å (of which 1 N is now 3.16 Å away), and lies 1.0 Å off the site.", "The defect's own relaxation in DD-RSH-CAM gained 0.02 eV at +2, 0.01 eV at +1 and 0.03 eV at 0.", "The following capture's numbers are only for information, and aren't settled, since one of its two states isn't counted as stable. Of that relaxation, 0.18 eV is the correction for the cell's size, mostly for the ions' polarisation beyond it. The motion and its forces are only those within the cell. By the forces that set off that motion, the phonons' mean energy is 56 meV, and so the Huang–Rhys factor is 41. That makes the band 0.85 eV wide at half its height in the cold, and 0.95 eV at 300 K. The two states' parabolas cross 0.32 eV up, which is the classical barrier to capture without light. Any error in DD-RSH-CAM's gap passes into these energies. That isn't among the levels above, since the state at a charge of +1 misses being stable by 0.01 eV where it comes nearest. In that state, with one unpaired electron and 54% of the atoms' spin on two Y and one Al, it has 4 N at 1.65 to 1.71 Å, where Y had 4 N at 2.12 to 2.21 Å."]}, "run_times": ["HSE06 single point, with a search for lower states, in our DFT code, 2 runs (72 atoms): 175 to 234 s each on 8 vCPUs (AMD EPYC).", "HSE06 relaxation, with a search for lower states, in our DFT code, 5 runs (72 atoms): 117 to 1,151 s each on 8 vCPUs (AMD EPYC, Intel Xeon).", "HSE06 band edges of the host in our DFT code (8 atoms): 15 s on 16 vCPUs (AMD EPYC).", "HSE06 relaxation of the host's own cell in our DFT code (8 atoms): 34 s on 8 vCPUs (AMD EPYC).", "HSE06 band edges of the host in our DFT code (8 atoms): 35 s on 8 vCPUs (Intel Xeon).", "DD-RSH-CAM single point, with a search for lower states, in our DFT code, 2 runs (72 atoms): 261 to 629 s each on 8 vCPUs (AMD EPYC, Intel Xeon).", "DD-RSH-CAM relaxation, with a search for lower states, in our DFT code, 5 runs (72 atoms): 179 to 1,925 s each on 8 vCPUs (AMD EPYC, Intel Xeon).", "DD-RSH-CAM band edges of the host in our DFT code (8 atoms): 25 s on 16 vCPUs (AMD EPYC).", "DD-RSH-CAM relaxation of the host's own cell in our DFT code (8 atoms): 42 s on 8 vCPUs (AMD EPYC).", "DD-RSH-CAM band edges of the host in our DFT code (8 atoms): 39 s on 8 vCPUs (AMD EPYC).", "HSE06 single point of a reference in our DFT code, 2 runs (2 to 4 atoms): 54 to 66 s each on 8 vCPUs (Intel Xeon).", "r²SCAN single point, with a search for lower states, in our DFT code, 3 runs (72 atoms): 29 to 94 s each on 8 vCPUs (AMD EPYC, Intel Xeon).", "r²SCAN single point of a reference in our DFT code, 2 runs (2 to 4 atoms): 4 to 10 s each on 8 vCPUs (AMD EPYC, Intel Xeon)."]}